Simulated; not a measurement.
{"formula": "C7H5Cl5OTi", "space_group": "P-1", "property": "orbital make-up of the electronic states", "method": {"name": "r²SCAN+rVV10, with Löwdin's projections of the states", "program": "our DFT code", "known_error": "In our tests on 61 crystals, our DFT code and VASP agreed within 0.05 eV on a centre and 1 point on a share nine times in ten, but another choice of orbitals often changes a share by 10 to 60% of itself, and typically moves a centre by 0.1 eV, or by 0.3 for an early metal's d and 0.7 for a metal's p."}, "notes": ["Our DFT code projects the states on free atoms' orbitals, made orthogonal by Löwdin's method, and our own script averages over energy, so counts and shares are approximate.", "A shell's centre is the mean energy of the middle 80% of its filled states, over all its element's atoms, and its marks are the means around their 10% and 90% points. Its count includes its share of the bonds, so a formally empty shell has one too.", "What a shell has below the lowest energy that is counted, as in the 2s bands of N, O and F, is left out, so its count can be short.", "Energies are from the valence-band top, and states are counted down to −12 eV. A shell may have gaps between its marks, so its centre is a mean and needn't be a level. Weight in a distant band can pull a mark far out, and the centre too.", "The shares of the highest filled and the lowest empty state are means over any states that are degenerate with them. Those within 0.3 eV can differ, since a flatter band nearby can outweigh that state.", "The rest of the states lies in shells that aren't named, such as most elements' outer s, or in no orbital, as between the atoms. Most metals' empty p shells aren't projected on, so their neighbours' counts and shares take in part of that weight.", "The remaining notes are on the crystal's structure and ground state.", "In a crystal of molecules, the gap in r²SCAN+rVV10 was typically 35 to 45% narrower than by G₀W₀ in our tests."], "structure": {"cell": {"a": 8.116, "b": 8.806, "c": 9.329, "alpha": 64.35, "beta": 77.73, "gamma": 72.7}, "sites": [["Ti", "2i", 0.0541, 0.3137, 0.4308], ["H", "2i", 0.1226, 0.7421, 0.0618], ["H", "2i", 0.1557, 1.0139, 0.829], ["H", "2i", 0.2978, 0.1255, 0.1283], ["H", "2i", 0.3296, 0.3961, 0.8953], ["H", "2i", 0.4457, 0.0798, 0.7364], ["C", "2i", 0.2484, 0.7726, 0.0187], ["C", "2i", 0.2675, 0.9243, 0.8898], ["C", "2i", 0.3631, 0.5041, 0.2364], ["C", "2i", 0.3938, 0.657, 0.0976], ["C", "2i", 0.4243, 0.1547, 0.086], ["C", "2i", 0.4309, 0.9608, 0.8377], ["C", "2i", 0.4418, 0.3063, 0.9556], ["O", "2i", 0.2227, 0.4647, 0.2733], ["Cl", "2i", 0.0278, 0.6891, 0.7817], ["Cl", "2i", 0.143, 0.392, 0.6253], ["Cl", "2i", 0.1457, 0.8068, 0.3841], ["Cl", "2i", 0.2705, 0.0814, 0.4854], ["Cl", "2i", 0.4688, 0.6232, 0.6454]], "relaxed_in": "r²SCAN+rVV10", "starting_structure": "a measured one from the Crystallography Open Database"}, "values": {"filled_shells": {"Ti 3d": {"electrons_per_atom": 2.2, "centre_eV": -2.67, "lower_mark_eV": -4.2, "upper_mark_eV": -1.5}, "H 1s": {"electrons_per_atom": 0.7, "centre_eV": -4.89, "lower_mark_eV": -9.0, "upper_mark_eV": -2.2}, "C 2p": {"electrons_per_atom": 2.7, "centre_eV": -4.12, "lower_mark_eV": -8.8, "upper_mark_eV": -0.3}, "O 2p": {"electrons_per_atom": 4.6, "centre_eV": -4.57, "lower_mark_eV": -8.4, "upper_mark_eV": -1.2}, "Cl 3p": {"electrons_per_atom": 5.3, "centre_eV": -1.99, "lower_mark_eV": -3.7, "upper_mark_eV": -0.8}}, "shares_within_0.3_eV_of_the_valence_band_top_percent": {"C 2p": 86, "Cl 3p": 11, "O 2p": 2, "Ti 3d": 1, "the rest": 1}, "shares_within_0.3_eV_of_the_conduction_band_bottom_percent": {"Ti 3d": 74, "Cl 3p": 18, "C 2p": 5, "O 2p": 1, "the rest": 2}, "shares_of_the_highest_filled_state_percent": {"C 2p": 82, "Cl 3p": 16, "O 2p": 1, "the rest": 1}, "shares_of_the_lowest_empty_state_percent": {"Ti 3d": 71, "Cl 3p": 15, "C 2p": 12, "O 2p": 1, "the rest": 2}}, "ground_state": {"method": "r²SCAN+rVV10", "program": "our DFT code", "energy_above_hull_meV_per_atom": 150, "magnetic_order": "none"}, "run_times": {"this_property": ["Our DFT code, r²SCAN+rVV10 single point with density of states (38 atoms, 48 k-points, 392-point k-mesh for the density of states): 2.8 min on 16 vCPUs (Intel Xeon)."]}}